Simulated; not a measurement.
{"formula": "Ba2MgC6O6N6", "space_group": "R-3", "property": "point defect", "of": {"defect": "F on O's site"}, "method": {"name": "r²SCAN supercell at one k-point, searched from several starting structures in PBEsol, corrected for its size, and set against HSE06's band edges", "program": "VASP 6.6.1, with our DFT code for the band edges and the permittivity, and pydefect 0.10.1 for the correction"}, "notes": ["Charges from +1 to −1 were calculated, in a supercell of 84 atoms whose images lie 9.9 Å apart. There, at one mean-value k-point, away from Γ, VASP relaxed eleven defect structures with PBEsol, and then, with r²SCAN, the best at each charge that the defect held. A relaxation stops, often at its first step in the second functional, once it is predicted to gain under 4 meV more in the first or 8 meV in the second, and that gain is counted. One that runs out of steps may have up to 50 meV left. The size correction (after Kumagai and Oba) uses a static permittivity of 6.9 to 8.7 by axis.", "The remaining notes are on the crystal's structure and ground state.", "The gap in r²SCAN is typically 20 to 30% too narrow, by our tests."], "caution": "Some of these results are doubtful; see the notes after them.", "values": {"host_band_gap_eV": 5.69, "stable_charges": [1, -1], "further_charges_may_be_stable": true, "transition_levels": [{"charges": "+1/-1", "above_valence_band_eV": 3.87, "below_conduction_band_eV": 1.83}], "formation_energy_with_fermi_level_at_valence_band_top_eV": {"+1": -0.51, "0": 3.38, "-1": 7.23}, "formation_energy_with_fermi_level_in_mid_gap_eV": 2.34, "growth_for_these_energies": {"chemical_potentials_from_elements_at_0_K_eV": {"F": -4.19, "O": -2.7}, "in_equilibrium_with": ["elemental C", "solid MgO from the Materials Project", "solid BaCO₃ from the Materials Project", "solid BaC₂O₂N₂ from the Materials Project", "solid BaF₂ from the Materials Project"]}, "capture_of_a_carrier": {"charge_before": -1, "captures": "hole", "zero_phonon_line_eV": 3.85, "relaxation_energy_eV": 2.18, "mean_phonon_energy_meV": 83, "huang_rhys_factor": null, "classical_barrier_to_nonradiative_capture_eV": 0.32, "emission_peak_if_radiative_eV": 1.67, "emission_width_at_300_K_eV": 1.04}}, "structure": {"cell": {"a": 6.986, "c": 16.975}, "sites": [["Ba", "6c", 0, 0, 0.216], ["Mg", "3a", 0, 0, 0], ["C", "18f", 0.0583, 0.2121, 0.5896], ["O", "18f", 0.0265, 0.7772, 0.0778], ["N", "18f", 0.0595, 0.219, 0.4101]], "relaxed_in": "r²SCAN", "starting_structure": "a measured one from the Crystallography Open Database"}, "ground_state": {"method": "r²SCAN", "program": "our DFT code", "energy_above_hull_meV_per_atom": 2, "magnetic_order": "none"}, "notes_on_the_results": {"notes": ["Aligned by the mean electrostatic potential, HSE06's valence-band top lies 0.60 eV below r²SCAN's, and its conduction-band bottom 0.37 eV above r²SCAN's, whose gap is 4.73 eV with the supercell's settings. Unless it is said below, a deep level stays put while those edges move, so its depth changes by that edge's shift.", "The level (+1/−1) takes more than one electron at once, but there the charge 0 lies 0.02 eV higher, so near that a negative U isn't shown.", "At a charge of +1, it has 1 C at 1.39 Å, where O had 1 C at 1.29 Å. At a charge of −1, it has 1 Mg at 2.04 Å, 2 Ba at 2.42 to 2.51 Å and 1 C at 2.45 Å, where O had 1 C at 1.29 Å and 1 Mg at 2.12 Å, and lies 1.1 Å off the site.", "By these energies the crystal can't form from N₂ and O₂ at 1000 K and 1 bar (−1.03 eV for N and −1.10 eV for O), so the growth that needs the least of those gases is taken, whether or not it is the best.", "At a charge of −1 the defect can capture a hole from the valence-band top, which frees 3.85 eV. The atoms then move, by 6.1 amu^½ Å in mass-weighted distance, and give 2.18 eV to phonons, so the emission peaks at 1.67 eV. Of that relaxation, 0.34 eV is the correction for the cell's size, mostly for the ions' polarisation beyond it. The motion and its forces are only those within the cell. By the forces that set off that motion, the phonons' mean energy is 83 meV, and so the Huang–Rhys factor is 26. That makes the band 1.00 eV wide at half its height in the cold, and 1.04 eV at 300 K. The two states' parabolas cross 0.32 eV up, which is the classical barrier to capture without light. Any error in HSE06's gap passes into these energies. This capture is at the level (0/−1), 3.85 eV above the valence-band top and 1.85 eV below the conduction-band bottom. That isn't among the levels above, since the state at a charge of 0 misses being stable by 0.02 eV where it comes nearest. In that state, with one unpaired electron and 66% of the atoms' spin on one C, it has 1 Mg at 2.01 Å, 1 C at 2.16 Å and 2 Ba at 2.58 to 2.70 Å, where O had 1 C at 1.29 Å and 1 Mg at 2.12 Å, and lies 0.6 Å off the site. Stiff modes rule the phonons' mean energy, and far softer ones the atoms' motion, so that Huang–Rhys factor can't be trusted. The hole is taken from its band's edge, though by this method it first traps itself in this crystal, by 0.55 eV, which would lower the zero-phonon line by as much. In our tests in GaN, this method's emission peaks were 0.15 to 0.9 eV too low.", "With the Fermi level less than 0.51 eV above the valence-band top its energy is below zero, so it would form until it had pushed the Fermi level back.", "Only the nearest neighbours are listed, so longer bonds may be left out. HSE06 often makes so wide a gap too narrow, by a few tenths of an eV or, in the widest, by over 2 eV, so levels may lie further from one edge or both than is given, and one just inside the true gap may be missed. The edges' error also passes into the formation energies of charged states, and of those with a shallow or localised carrier."], "on_the_method": {"known_error": "Twenty donors' levels were 0.15 eV from measured ones on average, but the seven deeper than 0.1 eV were 0.4 off and the worst 1.4; formation energies were 0.5 eV off for Schottky and Frenkel pairs, nearly all in halides, and a like calculation of neutral oxygen vacancies was 0.8 eV off."}}, "run_times": {"this_property": ["Our DFT code, r²SCAN single point (21 atoms, 50 k-points): 9 s on 4 vCPUs (AMD EPYC).", "Our DFT code, HSE06 single point with band energies (21 atoms, 3×3×3 k-mesh, bands at 2 k-points): 35 s on 16 vCPUs (AMD EPYC).", "Our DFT code, r²SCAN single point with band energies (21 atoms, 98 k-points, bands at 4 k-points): 12 s on 4 vCPUs (AMD EPYC).", "Our DFT code, r²SCAN DFPT Γ-point phonons, permittivity and Born charges with their ground state (21 atoms, 50 k-points, further k-points of its own for the field's response): 28 s on 16 vCPUs (AMD EPYC).", "pydefect, finite-size charge corrections, 11 runs: 2 to 3 s each on 4 vCPUs, summing to 30 s.", "Its runs, timed or not, include those on the perfect crystal, and any on an element, but not those behind its hull of competing phases."]}}